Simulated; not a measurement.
{"material": "amorphous Al₂SiO₅", "defect": "Nb in place of Al", "method": "These results are calculated by density functional theory, in the hybrid HSE06 unless a key names another functional. The film is modelled by 6 periodic cells, with no surface, which were chosen from 8 for a low energy, a wide gap and few dangling bonds. First the learned potential PET-MAD-S 1.6 quenched them from the melt at about 70 K/ps, with springs to keep hot anions from pairing. r²SCAN then aged each by keeping whichever of over 100 local disturbances lowered it, and r²SCAN+rVV10 relaxed it to zero stress. Plain r²SCAN then relaxed its atoms once more. Each site is a random Al atom of a cell. The film only relaxes about the defect, and isn't melted or annealed with it, so an impurity that was there during growth may be bonded otherwise. Our plane-wave PAW DFT code relaxed each charge at fixed volume and spin, first in r²SCAN (500 eV) from distorted starts and from the neighbouring charges' structures, and then in HSE06 (450 eV) from the best of those, at the k-point (¼, ¼, ¼), with Γ too for the band edges. Spin–orbit coupling and zero-point motion are left out. Charged cells have Kumagai and Oba's correction, and vertical levels that of Gake et al., both in our own code, with the film's dielectric constants from perturbation theory in r²SCAN, at Γ in one to three of its cells.", "known_error": "In our tests, mostly on vacancies, H and main-group guests in oxides and nitrides, a site's thermodynamic level in HSE06 moved by 0.05 eV in VASP at the same structures (root mean square), by 0.2 in a cell four times as large, and by 0.2 with 60% more starts, which moved a mean of six sites by 0.1. Most hardly moved, and a few by 1 eV or more. Those starts moved HSE06's vertical levels by 0.4 eV, and formation energies in both HSE06 and r²SCAN by 0.2, apart from two sites in Si₃N₄. Where we compared them, HSE06's gaps of such cells lay from about 1.5 eV under measured ones (SiO₂ and AlN) to about 1 over (Nb₂O₅), so whether a level near an edge is in a real film's gap isn't settled.", "check_against_measurements": "In HSE06, eleven vertical levels in amorphous oxides were 0.9 eV from measured absorption, photoemission and detrapping energies (root mean square), which misses our bar of 0.6, though an absorption also has the attraction that these leave out. The error in a change was 1.2 eV, against 2.1 for predicting none. HSE06's thermodynamic levels in two silicate glasses failed against redox potentials in melts: under 80% of pairs were in order, and changes were worse than predicting none. A melt compensates each charge and these cells don't, and the errors follow the defect's charge, by about 1 eV for each unit.", "warnings": ["Some of these results are doubtful; see the notes after them."], "definitions": "A level is the Fermi level at which two relaxed charges are equal in energy, whatever barrier lies between them. A vertical level keeps the atoms of its first charge, and has no attraction between electron and hole. Each method's edges are its own highest filled and lowest empty levels of the same cell with nothing added. They can be tail states, and they and the film's own traps can lie on the miscoordinated atoms that a fast quench leaves. U is the level at which a charge gains an electron less that at which it loses one. It is given only at sites where every carrier is on or beside the defect, and the spin on the Nb changes in both steps with no bond between anions made or broken, so its mean needn't be the difference of the mean levels. A carrier counts as spread if under about half of it lies in a sphere of 15 atoms' volume. So small a cell can't hold a shallow, hydrogen-like state. A state with no unpaired electron is spin-restricted. Each method has its own state of each charge, which is the lowest that it found, except that one with a spread carrier has to be 0.7 eV lower to count, and one with a carrier trapped elsewhere 0.5 eV. Charges that weren't tried can be lower, as the film itself can trap further carriers. A bond is any contact within 0.45 Å of the covalent radii's sum that no third atom bridges at over 80°. Formation energies have the Fermi level at the method's own valence edge, and exchange atoms with bcc Nb and fcc Al. They leave out what the glass itself gained, where undoing the defect shows a gain. If the Nb held all the change, its formal valence would be the charge plus 3. An atom's spin or share is that in its Voronoi cell.", "charges_tried": ["+2", "+1", "0", "−1"], "site": "5 of 6", "place_angstrom": [4.71, 1.25, 10.15], "bonds_of_the_Al_that_was_there_in_r2scan": "O at 1.75, O at 1.80, O at 1.82, O at 1.90, O at 1.97 Å", "the_host_cells_atoms_by_number_of_bonds_in_r2scan": {"Al": {"4": 16, "5": 10, "6": 2}, "O": {"2": 27, "3": 42, "4": 1}, "Si": {"4": 12, "5": 2}}, "structure_before_relaxing_made_from_the_r2scan_host": {"lattice_angstrom": [[11.009, -0.311, -0.228], [-0.307, 11.011, 0.206], [-0.23, 0.211, 10.823]], "positions_angstrom": {"Al1": [6.0, 6.7, 10.81], "Al2": [8.06, 6.81, 1.91], "Al3": [0.37, 4.8, 1.29], "Al4": [4.64, 6.06, 7.25], "Al5": [0.9, 2.07, 6.9], "Al6": [4.63, 9.27, 8.98], "Al7": [7.12, 8.75, 8.77], "Al8": [1.11, 8.43, 4.56], "Al9": [6.62, 0.71, 7.56], "Al10": [6.3, 3.85, 6.67], "Al11": [0.59, 6.85, 8.9], "Al12": [0.05, 7.91, 0.75], "Al13": [3.4, 9.08, 6.55], "Al14": [-0.31, 6.62, 5.74], "Al15": [2.68, 6.53, 0.57], "Al16": [4.84, 7.39, 2.57], "Al17": [1.22, 1.0, 9.64], "Al18": [0.21, 3.63, 4.38], "Al19": [6.1, 2.86, 4.04], "Al20": [9.0, 5.83, 9.9], "Al21": [4.12, 9.52, 1.2], "Al22": [1.09, 2.27, 1.63], "Al23": [0.47, 10.27, 6.88], "Al24": [3.29, 3.5, 5.77], "Al25": [4.14, 1.19, 2.29], "Al26": [9.71, 8.65, 3.17], "Al27": [2.98, 5.96, 4.7], "O28": [5.08, 4.39, 8.02], "O29": [6.64, 10.28, 4.28], "O30": [3.37, 5.22, 1.55], "O31": [9.57, 10.31, 3.63], "O32": [1.33, 3.64, 0.29], "O33": [3.64, 7.84, 1.3], "O34": [0.73, 3.86, 2.71], "O35": [11.27, 4.82, 8.83], "O36": [3.42, 10.2, 7.92], "O37": [9.53, 7.81, 12.54], "O38": [-0.74, 7.38, 10.05], "O39": [7.59, 7.9, 7.38], "O40": [7.44, 3.87, 5.0], "O41": [5.1, 1.23, 8.37], "O42": [0.92, 9.38, 3.14], "O43": [0.21, 7.14, 7.27], "O44": [4.15, 7.03, 4.07], "O45": [3.03, 1.08, 9.53], "O46": [4.92, 1.11, 3.83], "O47": [6.05, 10.01, 8.21], "O48": [10.23, 1.93, 3.92], "O49": [1.41, 6.71, 4.77], "O50": [5.23, 3.67, 2.74], "O51": [3.39, 5.31, 6.29], "O52": [10.36, 1.86, 0.96], "O53": [8.44, 0.55, 7.99], "O54": [6.32, 5.76, 6.58], "O55": [4.77, 2.99, 10.34], "O56": [8.71, 6.09, 5.76], "O57": [4.83, 5.66, 10.19], "O58": [2.82, 4.45, 9.2], "O59": [7.4, 10.8, 1.78], "O60": [1.57, 0.4, 7.8], "O61": [1.4, 3.33, 5.67], "O62": [1.69, 9.21, 6.05], "O63": [8.33, 5.56, 3.1], "O64": [8.27, 5.51, 8.35], "O65": [9.5, 4.51, 11.1], "O66": [4.2, 7.79, 7.51], "O67": [3.07, 4.32, 4.02], "O68": [7.25, 2.01, 3.01], "O69": [2.05, 7.24, 9.79], "O70": [1.07, 2.61, 8.75], "O71": [1.05, 0.82, 2.86], "O72": [1.0, 6.44, 1.28], "O73": [7.39, 2.65, 7.45], "O74": [6.27, 0.85, 5.9], "O75": [1.58, 0.84, 0.61], "O76": [9.24, 2.78, 9.27], "O77": [4.27, 9.83, 5.28], "O78": [5.08, 3.29, 5.51], "O79": [5.79, 8.08, 9.75], "O80": [0.28, 11.6, 5.72], "O81": [7.87, 8.38, 2.93], "O82": [10.21, 4.68, 4.69], "O83": [-0.73, 11.54, 9.81], "O84": [3.08, 2.0, 6.83], "O85": [10.14, 2.19, 6.81], "O86": [8.45, 9.37, 9.63], "O87": [7.81, 2.2, 0.4], "O88": [6.2, 6.7, 1.74], "O89": [7.98, 6.28, 0.12], "O90": [10.38, 7.8, 4.56], "O91": [9.98, 9.68, 7.44], "O92": [5.42, 9.14, 2.36], "O93": [0.95, 9.41, 0.73], "O94": [3.01, 2.53, 2.1], "O95": [3.02, 10.62, 2.09], "O96": [5.51, 1.0, 1.14], "O97": [4.38, 10.29, 10.47], "Si98": [3.69, 4.0, 2.53], "Si99": [7.77, 6.37, 7.09], "Si100": [7.14, 1.33, 1.6], "Si101": [8.93, 2.17, 7.82], "Si102": [6.91, 9.68, 2.84], "Si103": [8.55, 4.94, 4.53], "Si104": [4.4, 4.27, 9.52], "Si105": [9.3, 10.37, 8.72], "Si106": [1.29, 10.52, 1.91], "Si107": [3.41, 0.83, 7.93], "Si108": [1.3, 4.02, 9.49], "Si109": [9.34, 2.64, 0.05], "Si110": [5.34, 10.96, 4.97], "Si111": [10.85, 0.48, 3.82], "Nb112": [4.71, 1.25, 10.15]}}, "gap_in_hse06_ev": 5.68, "gap_in_r2scan_ev": 4.56, "levels": [{"charges": "+2/+1", "above_valence_edge_in_hse06_ev": 2.64, "below_conduction_edge_in_hse06_ev": 3.04, "above_valence_edge_in_r2scan_ev": 1.91}, {"charges": "+1/0", "above_valence_edge_in_hse06_ev": 3.46, "below_conduction_edge_in_hse06_ev": 2.22, "above_valence_edge_in_r2scan_ev": 2.68}, {"charges": "0/−1", "above_valence_edge_in_hse06_ev": 4.4, "below_conduction_edge_in_hse06_ev": 1.28, "above_valence_edge_in_r2scan_ev": 3.5}], "vertical_levels": [{"from_charge": "+2", "to_charge": "+1", "above_valence_edge_in_hse06_ev": 4.2, "below_conduction_edge_in_hse06_ev": 1.49}, {"from_charge": "+1", "to_charge": "+2", "above_valence_edge_in_hse06_ev": 0.2, "below_conduction_edge_in_hse06_ev": 5.48}, {"from_charge": "+1", "to_charge": "0", "above_valence_edge_in_hse06_ev": 4.69, "below_conduction_edge_in_hse06_ev": 0.99}, {"from_charge": "0", "to_charge": "+1", "above_valence_edge_in_hse06_ev": 2.23, "below_conduction_edge_in_hse06_ev": 3.45}, {"from_charge": "0", "to_charge": "−1", "above_valence_edge_in_hse06_ev": 6.42, "below_conduction_edge_in_hse06_ev": -0.74, "notes_on_hse06": ["Here it lies within the conduction band."]}, {"from_charge": "−1", "to_charge": "0", "above_valence_edge_in_hse06_ev": 2.91, "below_conduction_edge_in_hse06_ev": 2.78}], "u_by_charge_in_hse06_ev": {"+1": 0.82, "0": 0.94}, "states_in_hse06": [{"charge": "+2", "unpaired_electrons": 0, "lowest_of_the_charges_tried_at_fermi_levels": "below 2.64 eV", "formation_energy_in_r2scan_ev": -1.47, "correction_included_in_hse06_ev": 1.33, "bonds_of_the_added_Nb": "O at 1.72, O at 1.85, O at 1.95, O at 1.97, O at 2.08 Å", "unpaired_electrons_tried_in_either_method": [0], "starts": {"HSE06": 1, "r²SCAN": 8}, "largest_force_ev_per_angstrom": 0.035, "relaxed_positions_of_atoms_that_moved_over_0.15_angstrom": {"Al5": [0.65, 2.01, 6.76], "Al6": [4.56, 9.09, 8.94], "Al9": [6.76, 0.51, 7.58], "Al19": [6.15, 3.0, 4.04], "Al23": [0.3, 10.11, 6.69], "O31": [9.52, 10.33, 3.47], "O41": [5.94, 1.26, 8.99], "O45": [3.03, 0.99, 9.26], "O55": [4.4, 3.02, 10.3], "O57": [4.74, 5.61, 10.35], "O58": [2.72, 4.55, 9.05], "O60": [1.42, 0.39, 7.56], "O61": [1.44, 3.18, 5.65], "O74": [6.08, 0.75, 6.07], "O80": [0.1, 11.53, 5.63], "O84": [3.38, 1.89, 6.75], "O96": [5.54, 1.09, 1.26], "O97": [4.24, 10.15, 10.48], "Si100": [7.22, 1.36, 1.72], "Si104": [4.26, 4.4, 9.47], "Si107": [3.04, 0.65, 7.64]}}, {"charge": "+1", "unpaired_electrons": 1, "carriers": "on or beside the defect", "lowest_of_the_charges_tried_at_fermi_levels": "above 2.64 eV and below 3.46 eV", "formation_energy_in_r2scan_ev": 0.44, "correction_included_in_hse06_ev": 0.47, "bonds_of_the_added_Nb": "O at 1.86, O at 1.95, O at 1.99, O at 2.05, O at 2.09 Å", "atoms_with_most_spin": [{"atom": "Nb112", "spin": 0.78}], "unpaired_electrons_tried_in_either_method": [1], "starts": {"HSE06": 1, "r²SCAN": 9}, "largest_force_ev_per_angstrom": 0.024, "relaxed_positions_of_atoms_that_moved_over_0.15_angstrom": {"O28": [5.12, 4.55, 8.08], "O41": [5.01, 1.26, 8.16], "O55": [4.86, 3.13, 10.3], "O57": [4.71, 5.76, 10.31], "O68": [7.32, 2.0, 3.15], "O84": [2.97, 1.98, 6.74], "O96": [5.58, 1.04, 1.31], "Si100": [7.23, 1.34, 1.74], "Si104": [4.37, 4.44, 9.51], "Nb112": [4.88, 1.28, 10.14]}}, {"charge": "0", "unpaired_electrons": 2, "carriers": "on or beside the defect", "lowest_of_the_charges_tried_at_fermi_levels": "above 3.46 eV and below 4.40 eV", "formation_energy_in_r2scan_ev": 3.12, "bonds_of_the_added_Nb": "O at 1.94, O at 2.03, O at 2.05, O at 2.07, O at 2.27 Å", "atoms_with_most_spin": [{"atom": "Nb112", "spin": 1.53}], "other_minima": [{"uncorrected_energy_over_this_in_hse06_ev": 0.23, "unpaired_electrons": 0}, {"uncorrected_energy_over_this_in_hse06_ev": 0.4, "unpaired_electrons": 0}], "unpaired_electrons_tried_in_either_method": [0, 2], "starts": {"HSE06": 3, "r²SCAN": 13}, "largest_force_ev_per_angstrom": 0.021, "relaxed_positions_of_atoms_that_moved_over_0.15_angstrom": {"Al15": [2.81, 6.45, 0.51], "Al19": [6.09, 2.79, 4.19], "O28": [5.15, 4.68, 8.15], "O41": [4.99, 1.31, 8.12], "O55": [5.01, 3.33, 10.4], "O57": [4.53, 5.92, 10.35], "O68": [7.32, 2.0, 3.2], "O74": [6.41, 0.88, 5.83], "O84": [2.93, 2.0, 6.77], "O87": [7.84, 2.23, 0.55], "O96": [5.6, 1.07, 1.36], "Si100": [7.23, 1.35, 1.78], "Si104": [4.37, 4.51, 9.58], "Nb112": [4.97, 1.4, 10.15]}}, {"charge": "−1", "unpaired_electrons": 1, "carriers": "on or beside the defect", "lowest_of_the_charges_tried_at_fermi_levels": "above 4.40 eV", "formation_energy_in_r2scan_ev": 6.62, "correction_included_in_hse06_ev": 0.1, "bonds_of_the_added_Nb": "O at 1.77, O at 2.06, O at 2.11, O at 2.14, O at 2.33, Si at 2.67 Å", "atoms_with_most_spin": [{"atom": "Nb112", "spin": 0.8}], "other_minima": [{"uncorrected_energy_over_this_in_hse06_ev": 0.87, "unpaired_electrons": 3}], "unpaired_electrons_tried_in_either_method": [1, 3], "starts": {"HSE06": 2, "r²SCAN": 16}, "largest_force_ev_per_angstrom": 0.028, "relaxed_positions_of_atoms_that_moved_over_0.15_angstrom": {"Al1": [6.03, 6.55, 10.81], "Al6": [4.47, 9.11, 8.97], "Al9": [6.57, 0.65, 7.71], "O33": [3.57, 7.8, 1.43], "O35": [11.43, 4.82, 8.84], "O36": [3.24, 10.09, 7.96], "O41": [4.85, 1.22, 7.91], "O47": [5.89, 9.92, 8.23], "O53": [8.51, 0.5, 7.84], "O55": [6.65, 1.14, 9.51], "O57": [5.18, 5.14, 10.46], "O58": [2.97, 4.38, 9.35], "O68": [7.29, 1.99, 3.21], "O74": [6.46, 0.77, 5.97], "O79": [5.7, 7.85, 9.66], "O84": [2.83, 1.98, 6.73], "O87": [7.87, 2.45, 0.68], "O96": [5.55, 1.23, 1.3], "O97": [4.23, 10.08, 10.46], "Si100": [7.18, 1.45, 1.74], "Si104": [4.57, 3.94, 9.57], "Si107": [3.26, 0.77, 7.82], "Nb112": [4.97, 1.34, 10.02]}}], "notes_on_the_results": {"warnings": ["HSE06 often shares a hole between two O in silica, as at five of our six sites of Al there, where spin resonance finds it on one."]}}